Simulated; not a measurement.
{"formula": "Mg2Rh5SnP2", "space_group": "P4/mbm", "property": "electric field gradients and quadrupole couplings", "method": {"name": "r²SCAN", "program": "dft", "known_error": "In our tests on 74 crystals, 83 quadrupole couplings of various elements lay typically 10% from the measured ones, and within 25% four times in five, though small ones can be far off."}, "notes": ["The gradients are for atoms at rest. Vzz is the tensor's principal value of largest size. A coupling is the size of eQVzz/h, for the isotope's tabulated quadrupole moment Q (Stone, IAEA, INDC(NDS)-0833, 2021). A site's number counts its element's sites in the structure's order.", "Spin–orbit coupling is left out, which can move the gradients at and beside Sn. In our tests it moved some heavy elements' by next to nothing, and Bi's in Bi₂Se₃ by over half."], "caution": "Some of these results are doubtful; see the notes after them.", "values": {"sites": {"Mg": {"Vzz_1e21_V_per_m2": 0.85, "asymmetry": 0.92, "Vzz_axis": "at right angles to c", "isotope": "25Mg", "quadrupole_coupling_size_MHz": 4.08, "highest_NQR_line_MHz": 1.09}, "Rh1": {"Vzz_1e21_V_per_m2": -3.3, "asymmetry": 0.94}, "Rh2": {"Vzz_1e21_V_per_m2": 3.76, "asymmetry": 1.0}, "Sn": {"Vzz_1e21_V_per_m2": 1.0, "asymmetry": 0.0}, "P": {"Vzz_1e21_V_per_m2": -3.61, "asymmetry": 0.38}}}, "structure": {"cell": {"a": 9.407, "c": 3.412}, "sites": [["Mg", "4g", 0.1726, 0.6726, 0], ["Rh", "2c", 0, 0.5, 0.5], ["Rh", "8j", 0.0738, 0.2155, 0.5], ["Sn", "2a", 0, 0, 0], ["P", "4g", 0.3736, 0.8736, 0]], "relaxed_in": "r²SCAN", "starting_structure": "a calculated one from the Alexandria database"}, "ground_state": {"method": "r²SCAN", "program": "dft", "energy_above_hull_meV_per_atom": 55, "magnetic_order": "none"}, "notes_on_the_results": {"notes": ["At Rh1, Rh2, Sn and P, a coarser mesh of k-points may change the gradient by up to a quarter, or by 0.04 × 10²¹ V/m² where it is small.", "Where the asymmetry is near 1, Vzz's sign and axis say little."]}, "run_times": {"this_property": ["r²SCAN single point with electric field gradients, 2 runs (20 atoms): 19 s (600 k-points) and 20 s (288 k-points) on 16 vCPUs (Intel Xeon)."]}}